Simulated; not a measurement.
{"formula": "Au", "space_group": "Fm-3m", "property": "sound speeds, the Debye temperature, and rough estimates of the thermal conductivity", "method": {"name": "Christoffel's equation for sound, starting from the crystal as relaxed in r²SCAN", "program": "dft", "run_in": "r²SCAN", "by_quantity": ["Debye temperature, longitudinal speed of sound, transverse speed of sound: r²SCAN, from the elastic constants"], "in_general": "The elastic constants, from strained cells in the ground state's own method, give the speeds and the Debye temperature. Cahill's model gives the conductivity of a glass, and Slack's formula a rough one for the crystal, with no scattering calculated and the anharmonicity guessed from Poisson's ratio. In our test on 51 measured crystals, with r²SCAN's elastic constants, Slack's was typically off by a factor of 2.6, either way. The ground state's own program gives the stresses. Our own scripts fit the elastic constants to them, and apply the published formulas."}, "structure": {"cell": {"a": 4.124}, "sites": [["Au", "4a", 0, 0, 0]], "relaxed_in": "r²SCAN", "starting_structure": "a measured one from the Crystallography Open Database"}, "values": {"longitudinal_sound_speed_of_a_polycrystal_in_km/s": 3.1, "shear_sound_speed_of_a_polycrystal_in_km/s": 1.0, "Debye_mean_of_the_sound_speeds_in_km/s": 1.13, "highest_sound_speed_in_any_direction_in_km/s": 3.19, "lowest_sound_speed_in_any_direction_in_km/s": 0.77, "acoustic_impedance_of_a_polycrystal_in_MRayl": 57.8, "Debye_temperature_from_the_elastic_constants_in_K": 129, "least_lattice_thermal_conductivity_at_300_K_by_Cahill's_model_in_W/(m_K)": 0.4, "lattice_thermal_conductivity_at_300_K_by_Slack's_formula_in_W/(m_K)": null}, "notes_on_the_results": {"notes": ["Sound, from the elastic constants by the DFT code's r²SCAN: in a polycrystal 3.10 km/s lengthwise and 1.00 in shear, from a bulk modulus of 154 GPa, a shear modulus of 18.5 GPa and a density of 18.65 g/cm³. Its acoustic impedance is 57.8 MRayl.", "The three waves' speeds in km/s are 3.01, 1.19 and 1.19 along a. Over all directions they range from 0.77 to 3.19.", "Debye temperature: 129 K, from a mean speed of 1.13 km/s, which is over the single crystal's directions and weights the slowest waves most.", "Cahill's model gives 0.40 W/(m K) at 300 K for the conductivity that its lattice would have as a glass, which is roughly the least that it could have.", "In r²SCAN it is a metal, whose electrons carry and scatter heat, so Slack's estimate is left out."]}, "run_times": {"this_calculation": ["r²SCAN relaxation in a fixed cell for the elastic constants, 2 runs (1 atom, 28×28×28 k-mesh, 1 step): 7 to 18 s each on 16 vCPUs (Intel Xeon)."]}}